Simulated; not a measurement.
{"formula": "ZnMnTeSe", "space_group": "R3m", "property": "infrared spectrum", "method": {"name": "r²SCAN+rVV10, from the harmonic vibrations at Γ and the Born charges, with those charges from Berry phases, and with the electronic permittivity in HSE06", "program": "dft", "known_error": "In our tests of r²SCAN on 200 measured infrared and Raman lines of 41 crystals, half of the frequencies were within 1.6% and nine in ten within 7%, soft ones worst, but no intensity was compared with a measurement; none of those tests was on a magnet."}, "notes": ["In our tests HSE06's electronic permittivity was 5% below the measured one in MnO, and 7 to 25% below PBEsol+U's in four oxides.", "By symmetry, the optical modes are 3A1 + 3E, seen in both Raman and infrared spectra.", "Only a few kinds of bond are examined in naming a mode's motion, so it may also stretch others.", "The magnetic order has less symmetry than the atoms, and the modes are averaged over its domains, so any splitting that it causes is left out.", "The lines are at their harmonic, transverse frequencies. Stability away from Γ wasn't calculated. Intensities are areas, averaged over directions and for a mole of the formula as it's written. A relative one has the largest as 100. Brackets give the direction of the field that is absorbed. Only the main shares of the kinetic energy are given.", "The values leave out spin–orbit coupling.", "The remaining notes are on the crystal's structure and ground state.", "Without a U, the gap in r²SCAN+rVV10 of a compound with moments on an open d shell can be several times too narrow.", "With spin–orbit coupling a gap in r²SCAN+rVV10 is usually too narrow, so it needn't be nearer the real one than the gap without.", "r²SCAN+rVV10 can choose the wrong magnetic order, or give one to a crystal that really has none."], "caution": "The crystal's structure or ground state is in some doubt; see the notes after the results.", "values": {"infrared_active_lines": 6, "strongest_line_cm-1": 214, "its_intensity_km_per_mol": 237, "total_intensity_km_per_mol": 608, "highest_polar_longitudinal_frequency_cm-1": 241, "lines": [{"frequency_cm-1": 44, "symmetry": "E (⊥ c)", "relative_intensity": 0, "raman_active": true, "kinetic_energy": "Se 33%, Mn 26%, Te 26%"}, {"frequency_cm-1": 142, "symmetry": "A1 (∥ c)", "relative_intensity": 0, "raman_active": true, "kinetic_energy": "Te 37%, Se 33%, Zn 22%"}, {"frequency_cm-1": 184, "symmetry": "E (⊥ c)", "relative_intensity": 71, "raman_active": true, "kinetic_energy": "Zn 65%, Te 35%"}, {"frequency_cm-1": 186, "symmetry": "A1 (∥ c)", "relative_intensity": 52, "raman_active": true, "kinetic_energy": "Mn 73%, Te 24%"}, {"frequency_cm-1": 203, "symmetry": "A1 (∥ c)", "relative_intensity": 33, "raman_active": true, "kinetic_energy": "Zn 57%, Se 40%", "motion": "stretches Zn–Se"}, {"frequency_cm-1": 214, "symmetry": "E (⊥ c)", "relative_intensity": 100, "raman_active": true, "kinetic_energy": "Mn 57%, Se 43%", "motion": "stretches Mn–Se"}]}, "structure": {"cell": {"a": 4.222, "c": 20.557}, "sites": [["Zn", "3a", 0, 0, 0], ["Mn", "3a", 0, 0, 0.4881], ["Te", "3a", 0, 0, 0.6211], ["Se", "3a", 0, 0, 0.1193]], "relaxed_in": "r²SCAN+rVV10", "starting_structure": "a calculated one from the Alexandria database"}, "ground_state": {"method": "r²SCAN+rVV10", "program": "dft", "energy_above_hull_meV_per_atom": 37, "magnetic_order": "antiferromagnetic"}, "notes_on_the_results": {"notes": ["The Born charges, as means over directions and each element's atoms, are 1.98 for Zn, 1.92 for Mn, −1.85 for Te and −2.05 for Se.", "The remaining notes are on the crystal's structure and ground state.", "A non-collinear magnetic order, of which none was calculated, is likely to be lower.", "In its magnetic order, a distortion strains the crystal by up to 0.3%, which is averaged out in the structure that is given."]}, "run_times": {"this_property": ["r²SCAN+rVV10 finite-difference Γ-point phonons with their ground state (8 atoms, 80 k-points, spin-polarised): 2.9 min on 16 vCPUs (Intel Xeon).", "r²SCAN+rVV10 single point with Berry-phase polarisation, 17 runs (8 atoms, 196 k-points, spin-polarised): 8 to 32 s each on 16 vCPUs, summing to 4.7 min.", "HSE06 single point (8 atoms, 24 k-points, spin-polarised): 17 s on 16 vCPUs (AMD EPYC).", "HSE06 DFPT permittivity and Born charges with their ground state (8 atoms, 24 k-points, 432-point k-mesh for the field's response in a reduced basis, 504-point k-mesh for the sum of the electric susceptibility, 12-point k-mesh for the exact exchange in that response, spin-polarised): 51 min on 32 vCPUs (Intel Xeon).", "Together these used 29 vCPU-hours."]}}